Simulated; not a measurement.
{"formula": "NbC", "space_group": "Fm-3m", "property": "sound speeds, the Debye temperature, and rough estimates of the thermal conductivity", "method": {"name": "Christoffel's equation for sound, starting from the crystal as relaxed in rev-vdW-DF2", "program": "VASP 6.6.1", "run_in": "rev-vdW-DF2", "by_quantity": ["Debye temperature, longitudinal speed of sound, transverse speed of sound: rev-vdW-DF2, from the elastic constants"], "in_general": "The elastic constants, from strained cells in the ground state's own method, give the speeds and the Debye temperature. Cahill's model gives the conductivity of a glass, and Slack's formula a rough one for the crystal, with no scattering calculated and the anharmonicity guessed from Poisson's ratio. In our test on 51 measured crystals, with r²SCAN's elastic constants, Slack's was typically off by a factor of 2.6, either way. The ground state's own program gives the stresses. Our own scripts fit the elastic constants to them, and apply the published formulas."}, "values": {"longitudinal_sound_speed_of_a_polycrystal_in_km/s": 8.7, "shear_sound_speed_of_a_polycrystal_in_km/s": 5.19, "Debye_mean_of_the_sound_speeds_in_km/s": 5.71, "highest_sound_speed_in_any_direction_in_km/s": 9.4, "lowest_sound_speed_in_any_direction_in_km/s": 4.68, "acoustic_impedance_of_a_polycrystal_in_MRayl": 67.7, "Debye_temperature_from_the_elastic_constants_in_K": 760, "least_lattice_thermal_conductivity_at_300_K_by_Cahill's_model_in_W/(m_K)": 1.51, "lattice_thermal_conductivity_at_300_K_by_Slack's_formula_in_W/(m_K)": null}, "structure": {"cell": {"a": 4.474}, "sites": [["Nb", "4a", 0, 0, 0], ["C", "4b", 0.5, 0.5, 0.5]], "relaxed_in": "rev-vdW-DF2", "starting_structure": "a measured one from the Crystallography Open Database"}, "notes_on_the_results": {"notes": ["Sound, from the elastic constants by VASP's rev-vdW-DF2: in a polycrystal 8.70 km/s lengthwise and 5.19 in shear, from a bulk modulus of 309 GPa, a shear modulus of 210 GPa and a density of 7.78 g/cm³. Its acoustic impedance is 67.7 MRayl.", "The three waves' speeds in km/s are 9.40, 4.68 and 4.68 along a. Over all directions they range from 4.68 to 9.40.", "Debye temperature: 760 K, from a mean speed of 5.71 km/s, which is over the single crystal's directions and weights the slowest waves most.", "Cahill's model gives 1.51 W/(m K) at 300 K for the conductivity that its lattice would have as a glass, which is roughly the least that it could have.", "In rev-vdW-DF2 it is a metal, whose electrons carry and scatter heat, so Slack's estimate is left out."]}, "run_times": {"this_calculation": ["The learned potential PET-OMat, finite-difference Hessian to precondition DFT's relaxation, 2 runs (2 atoms): 1 s each on 4 vCPUs (AMD EPYC).", "VASP, rev-vdW-DF2 relaxation in a fixed cell for the elastic constants, 2 runs (2 atoms, 26×26×26 k-mesh, 1 step): 1.7 to 1.8 min each on 16 vCPUs (AMD EPYC).", "Together these used 57 vCPU-minutes."]}}